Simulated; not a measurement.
{"formula": "La2Bi7O14", "space_group": "P1", "property": "band gap", "method": {"name": "HSE06, without phonons or spin–orbit coupling, but for the values that name the coupling", "program": "dft", "known_error": "We have no test on such magnets, and in our tests on 44 magnetic insulators of 3d metals HSE06 missed the measured gap by 0.7 eV on average."}, "notes": ["Whether the gap is direct is judged in the zone of the magnetic cell, which is twice as large as the crystal's primitive cell and folds its bands.", "That is with the moments along c, and is only an estimate, since a magnet's band edges may be other states in the two methods.", "The remaining notes are on the crystal's structure and ground state.", "r²SCAN+rVV10 can choose the wrong magnetic order, or give one to a crystal that really has none."], "caution": "The crystal's structure or ground state is in some doubt; see the notes after the results.", "structure": {"cell": {"a": 6.991, "b": 7.003, "c": 9.528, "alpha": 98.14, "beta": 97.1, "gamma": 118.37}, "sites": [["La", "1a", 0, 0, 0], ["La", "1a", 0.3297, 0.6495, 0.9676], ["Bi", "1a", 0.1827, 0.4372, 0.3202], ["Bi", "1a", 0.2766, 0.2545, 0.6631], ["Bi", "1a", 0.4603, 0.1234, 0.3092], ["Bi", "1a", 0.5619, 0.901, 0.6626], ["Bi", "1a", 0.644, 0.3038, 0.9704], ["Bi", "1a", 0.7642, 0.8433, 0.3219], ["Bi", "1a", 0.9031, 0.5342, 0.6608], ["O", "1a", 0.0814, 0.3807, 0.0972], ["O", "1a", 0.1127, 0.0725, 0.266], ["O", "1a", 0.414, 0.7833, 0.2824], ["O", "1a", 0.2279, 0.8013, 0.6282], ["O", "1a", 0.3083, 0.2509, 0.8859], ["O", "1a", 0.4031, 0.0524, 0.086], ["O", "1a", 0.5176, 0.4615, 0.3343], ["O", "1a", 0.5037, 0.597, 0.7375], ["O", "1a", 0.5985, 0.2487, 0.7244], ["O", "1a", 0.6445, 0.9938, 0.8941], ["O", "1a", 0.693, 0.7325, 0.0989], ["O", "1a", 0.7999, 0.1906, 0.3431], ["O", "1a", 1.0355, 0.3449, 0.7328], ["O", "1a", 1.0021, 0.6877, 0.8812]], "relaxed_in": "r²SCAN+rVV10", "starting_structure": "a calculated one from the Materials Project"}, "values": {"band_gap_eV": 1.19, "gap_type": "indirect", "least_direct_gap_eV": 1.34, "band_gap_with_spin_orbit_eV": 1.17, "sizes_of_the_largest_moments_within_atomic_spheres_μB": {"O": 0.18}}, "ground_state": {"method": "r²SCAN+rVV10", "program": "dft", "energy_above_hull_meV_per_atom": 69, "band_gap_eV": 0.52, "band_gap_with_spin_orbit_eV": 0.49, "magnetic_order": "antiferromagnetic", "kind_of_order_is_decided_in_this_method": false}, "notes_on_the_results": {"notes": ["The gap with spin–orbit coupling is HSE06's, less the 0.02 eV that the coupling takes from the gap in r²SCAN+rVV10 on this structure.", "The coupling changes the ground state's gap by at most a third, and on average narrows its direct gaps by under a third of the least one, so the bands are taken not to be inverted by it.", "The remaining notes are on the crystal's structure and ground state.", "The crystal's relaxation moved far from the starting structure.", "The magnetic order is undecided, since the lowest states are too close to rank with confidence.", "The ground state's band edges weren't searched for again with spin–orbit coupling, so its gap with that may be too wide."]}, "run_times": {"this_property": ["HSE06 single point with band energies (46 atoms, 12 k-points, bands at 6 k-points, spin-polarised): 3.8 min on 32 vCPUs (AMD EPYC)."]}}